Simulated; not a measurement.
{"formula": "BeSiAs2", "space_group": "I-42d", "property": "Seebeck coefficient against doping and temperature", "of": {"carriers": "holes"}, "method": {"name": "Boltzmann equation at a constant relaxation time, on HSE06's bands with spin–orbit coupling, as our own script fitted them to its levels and r²SCAN's", "program": "The DFT code and BoltzTraP2 26.3.1"}, "notes": ["BoltzTraP2 interpolated the bands from 330 k-points that symmetry leaves distinct, and misses further points near the edges by about 1 meV.", "Each mass is that of one parabolic band with as many holes and the same conductivity or Seebeck coefficient.", "The values without an axis are for grains of all orientations side by side.", "While one sign of carrier conducts, the coefficient depends on how the relaxation time changes with energy, and not on its length. The second set of values has scattering in proportion to the density of states, which in doped crystals missed measurements by more, nearly always falling short, and sometimes had the wrong sign.", "Doping only moves the Fermi level in the static crystal's bands, which is crude at 10²¹ per cm³. Phonon drag and polarons are left out, and whether the crystal can be so doped or so heated isn't calculated.", "The remaining notes are on the crystal's structure and ground state.", "The gap in r²SCAN is typically 20 to 30% too narrow, by our tests."], "caution": "Some of these results are doubtful; see the notes after them.", "structure": {"cell": {"a": 5.334, "c": 10.646}, "sites": [["Be", "4a", 0, 0, 0], ["Si", "4b", 0, 0, 0.5], ["As", "8d", 0.2331, 0.25, 0.125]], "relaxed_in": "r²SCAN", "starting_structure": "a calculated one from the Materials Project"}, "values": {"net_doping_per_cm3": [1e+18, 1e+19, 1e+20, 1e+21], "seebeck_coefficient_microvolt_per_K": {"300 K": [444, 253, 106, 37], "600 K": [560, 364, 188, 72], "900 K": [631, 434, 247, 103]}, "seebeck_coefficient_with_scattering_by_density_of_states_microvolt_per_K": {"300 K": [373, 186, 54, 18], "600 K": [478, 283, 116, 36], "900 K": [544, 348, 168, 55]}, "seebeck_coefficient_by_axis_microvolt_per_K": {"a": {"300 K": [443, 252, 106, 37], "600 K": [559, 364, 188, 72], "900 K": [631, 434, 247, 103]}, "c": {"300 K": [446, 254, 106, 38], "600 K": [560, 364, 188, 73], "900 K": [631, 434, 247, 104]}}, "conductivity_over_relaxation_time_1e18_per_ohm_m_s": {"300 K": [0.072, 0.72, 6.6, 59], "600 K": [0.067, 0.66, 6.4, 59], "900 K": [0.064, 0.63, 6.2, 58]}, "conductivity_over_relaxation_time_by_axis_1e18_per_ohm_m_s": {"a": {"300 K": [0.073, 0.72, 6.6, 60], "600 K": [0.067, 0.67, 6.4, 59], "900 K": [0.064, 0.64, 6.2, 58]}, "c": {"300 K": [0.071, 0.7, 6.6, 59], "600 K": [0.066, 0.66, 6.4, 58], "900 K": [0.063, 0.63, 6.2, 58]}}, "undoped_seebeck_coefficient_microvolt_per_K": {"900 K": -59}, "undoped_seebeck_coefficient_with_scattering_by_density_of_states_microvolt_per_K": {"900 K": 122}, "undoped_seebeck_coefficient_by_axis_microvolt_per_K": {"a": {"900 K": -61}, "c": {"900 K": -55}}, "undoped_conductivity_over_relaxation_time_1e18_per_ohm_m_s": {"900 K": 0.00067}, "undoped_conductivity_over_relaxation_time_by_axis_1e18_per_ohm_m_s": {"a": {"900 K": 0.00067}, "c": {"900 K": 0.00067}}, "undoped_carriers_of_each_sign_per_cm3": {"900 K": 5000000000000000.0}, "fermi_level_below_the_valence_band_top_eV": {"300 K": [-0.06, 0.0, 0.11, 0.37], "600 K": [-0.19, -0.07, 0.08, 0.36], "900 K": [-0.35, -0.17, 0.03, 0.34]}, "conductivity_mass_in_electron_masses": {"300 K": [0.39, 0.39, 0.43, 0.48], "600 K": [0.42, 0.42, 0.44, 0.48], "900 K": [0.44, 0.44, 0.45, 0.49]}, "seebeck_mass_in_electron_masses": {"300 K": [0.68, 0.69, 0.83, 1.2], "600 K": [0.84, 0.85, 0.93, 1.2], "900 K": [0.97, 0.98, 1.0, 1.2]}, "highest_power_factor_over_relaxation_time_1e10_W_per_m_K2_s": {"300 K": 8.5, "600 K": 31, "900 K": 62}, "doping_at_that_power_factor_per_cm3": {"300 K": 6e+20, "600 K": 7e+20, "900 K": 1e+21}, "seebeck_coefficient_at_that_power_factor_microvolt_per_K": {"300 K": 50, "600 K": 84, "900 K": 103}, "with_a_coefficient_of_at_least_100_microvolt_per_K": {"highest_power_factor_over_relaxation_time_1e10_W_per_m_K2_s": {"300 K": 7.5, "600 K": 30}, "doping_at_that_power_factor_per_cm3": {"300 K": 1e+20, "600 K": 5e+20}, "seebeck_coefficient_at_that_power_factor_microvolt_per_K": {"300 K": 101, "600 K": 100}}, "gap_of_these_bands_eV": 1.56}, "ground_state": {"method": "r²SCAN", "program": "dft", "energy_above_hull_meV_per_atom": 0, "magnetic_order": "none"}, "notes_on_the_results": {"notes": ["The bands are r²SCAN's, corrected by a fit to HSE06's own levels at 55 k-points. Near the edges the fit misses a point that is left out of it by about 1 meV, on average.", "The bands have a gap of 1.56 eV, against a gap of 1.23 eV in r²SCAN with spin–orbit coupling.", "Within 0.3 eV of their top, the valence bands have maxima at Γ (one valley, shared by 2 bands).", "The undoped values hang on the gap, and the coefficient above all on the assumption that electrons and holes have the same relaxation time. At 900 K the two sets disagree even in its sign, so the bands alone don't settle it. At 900 K they hold only for a perfect crystal, since a real one's defects can outnumber so few carriers. At 300 and 600 K the gap is too wide for the sums to give them.", "The highest power factor is sought among the dopings of 10¹⁷ to 10²¹ per cm³ that give the coefficient the carriers' own sign, and leave the Fermi level within 0.5 eV of the gap. At 900 K it is still rising at one of those limits. At 300 and 600 K its coefficient is under 100 μV/K in size, so the carriers' own conduction of heat would leave a poor thermoelectric."], "on_the_method": {"known_error": "In our only tests with gaps over 1 eV in r²SCAN, on three oxides and TiCoSb, whose gaps reach 2.2 eV, it fell short of all 14 measured coefficients, typically by a third."}}, "run_times": {"this_property": ["r²SCAN+SOC single point with band energies, 5 runs (8 atoms, 75 k-points): from 10 s (bands at 30 k-points) to 22 s (bands at 111 k-points) on 16 vCPUs (AMD EPYC), summing to 87 s.", "r²SCAN+SOC single point with band energies, 2 runs (8 atoms, 75 k-points): 15 s (bands at 3 k-points) and 17 s (bands at 8 k-points) on 4 vCPUs (AMD EPYC).", "Gaussian-process model of a hybrid's correction to the bands, 3 runs: 1 to 2 s each on 4 vCPUs (AMD EPYC), summing to 4 s.", "HSE06+SOC single point with band energies, 2 runs (8 atoms, 32 k-points, light settings): 1.7 min (bands at 20 k-points) and 2.9 min (bands at 27 k-points) on 16 vCPUs (AMD EPYC).", "BoltzTraP2, band interpolation and Boltzmann transport (8 atoms, 16 bands, 330 irreducible k-points): 13 s on 4 vCPUs (AMD EPYC).", "BoltzTraP2, band interpolation and search for valleys (8 atoms, 16 bands, 330 irreducible k-points): 17 s on 4 vCPUs (AMD EPYC).", "Together these used 1.7 vCPU-hours."]}}